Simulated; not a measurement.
{"formula": "Sr8RhAu2In", "space_group": "P2/m", "property": "Bader charges", "method": {"name": "r²SCAN, with Bader's analysis of the density", "program": "our DFT code", "known_error": "In our tests on over 100 crystals, our DFT code's and VASP's mean charges of an element differed by 0.01 e in the median, and by about 0.3 e at most, in perchlorates, where our DFT code's match a calculation with all the electrons."}, "notes": ["Sites are numbered by element in the order of the structure's list, and are given only where an element's atoms differ by 0.05 e or more.", "A Bader charge is not an oxidation state: in a salt it's usually smaller, and in an alloy it also counts how the atoms share the space.", "Our own script averages the atoms' charges, and gives any maximum of the density on a bond between two like atoms of a non-metal or metalloid to those atoms.", "Electrons between the atoms, as in an electride, count as an atom's unless the density has a maximum there.", "The values leave out spin–orbit coupling."], "structure": {"cell": {"a": 7.269, "b": 9.459, "c": 7.395, "beta": 91.54}, "sites": [["Sr", "2m", 0.2576, 0, 0.6861], ["Sr", "2n", 0.2795, 0.5, 0.658], ["Sr", "4o", 0.2239, 0.2219, 0.1701], ["Rh", "1a", 0, 0, 0], ["Au", "2l", 0.5, 0.2424, 0.5], ["In", "1b", 0, 0.5, 0]], "relaxed_in": "r²SCAN", "starting_structure": "a calculated one from the Alexandria database"}, "values": {"mean_charges_e": {"Sr": 1.17, "Rh": -2.76, "Au": -2.09, "In": -2.4}, "charges_of_unlike_sites_e": {"Sr1": 1.11, "Sr2": 1.24, "Sr3": 1.16}, "mean_basin_volumes_Å3": {"Sr": 29.8, "Rh": 62.5, "Au": 62.2, "In": 82.9}}, "ground_state": {"method": "r²SCAN", "program": "our DFT code", "energy_above_hull_meV_per_atom": 84, "magnetic_order": "none"}, "run_times": {"this_property": ["Our DFT code, r²SCAN single point with Bader charges (12 atoms, 200 k-points): 23 s on 16 vCPUs (AMD EPYC)."]}}